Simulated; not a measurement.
{"formula": "CaBi2ZrO6", "space_group": "R3", "property": "electric field gradients and quadrupole couplings", "method": {"name": "r²SCAN", "program": "dft", "known_error": "In our tests on 74 crystals, 83 quadrupole couplings of various elements lay typically 10% from the measured ones, and within 25% four times in five, though small ones can be far off."}, "notes": ["The gradients are for atoms at rest. Vzz is the tensor's principal value of largest size. A coupling is the size of eQVzz/h, for the isotope's tabulated quadrupole moment Q (Stone, IAEA, INDC(NDS)-0833, 2021, and for Bi arXiv:2503.19488). A site's number counts its element's sites in the structure's order. The gradients are calculated with harder PAW data than usual, which can change the gradients at elements other than Bi by about a tenth.", "Spin–orbit coupling is left out, which can move the gradients at and beside Bi. In our tests it moved some heavy elements' by next to nothing, and Bi's in Bi₂Se₃ by over half.", "The remaining notes are on the crystal's structure and ground state.", "With spin–orbit coupling a gap in r²SCAN is usually too narrow, so it needn't be nearer the real one than the gap without."], "structure": {"cell": {"a": 5.932, "c": 14.879}, "sites": [["Ca", "3a", 0, 0, 0], ["Bi", "3a", 0, 0, 0.2172], ["Bi", "3a", 0, 0, 0.714], ["Zr", "3a", 0, 0, 0.5042], ["O", "9b", 0.0148, 0.4199, 0.7804], ["O", "9b", 0.0271, 0.7503, 0.6087]], "relaxed_in": "r²SCAN", "starting_structure": "a calculated one from the Alexandria database"}, "values": {"sites": {"Ca": {"Vzz_1e21_V_per_m2": 2.39, "asymmetry": 0.0, "isotope": "43Ca", "quadrupole_coupling_size_MHz": 2.36, "highest_NQR_line_MHz": 0.505}, "Bi1": {"Vzz_1e21_V_per_m2": -19.3, "asymmetry": 0.0, "Vzz_axis": "along c", "isotope": "209Bi", "quadrupole_coupling_size_MHz": 197, "highest_NQR_line_MHz": 32.9}, "Bi2": {"Vzz_1e21_V_per_m2": -49.0, "asymmetry": 0.0, "Vzz_axis": "along c", "isotope": "209Bi", "quadrupole_coupling_size_MHz": 500, "highest_NQR_line_MHz": 83.3}, "Zr": {"Vzz_1e21_V_per_m2": 7.21, "asymmetry": 0.0, "isotope": "91Zr", "quadrupole_coupling_size_MHz": 30.7, "highest_NQR_line_MHz": 9.2}, "O1": {"Vzz_1e21_V_per_m2": 4.34, "asymmetry": 0.42, "isotope": "17O", "quadrupole_coupling_size_MHz": 2.69, "highest_NQR_line_MHz": 0.781}, "O2": {"Vzz_1e21_V_per_m2": 5.86, "asymmetry": 0.22, "isotope": "17O", "quadrupole_coupling_size_MHz": 3.63, "highest_NQR_line_MHz": 1.08}}}, "ground_state": {"method": "r²SCAN", "program": "dft", "energy_above_hull_meV_per_atom": 46, "magnetic_order": "none"}, "notes_on_the_results": {"notes": ["By Löwdin's projections, Bi1's p orbital along the axis of Vzz holds 0.58 electrons, and the two across it 0.52 each on average; Bi2's p orbital along the axis of Vzz holds 0.64 electrons, and the two across it 0.52 each on average. These counts move charge from anions to cations, so they compare only between sites with like neighbours, and to about 0.03 electron. In our tests an imbalance of under 0.2 electron followed the gradient poorly.", "The remaining notes are on the crystal's structure and ground state.", "Without spin–orbit coupling, a wide gap in r²SCAN of an oxide of Bi is typically within about 10% of the measured edge of absorption."]}, "run_times": {"this_property": ["r²SCAN single point with electric field gradients (10 atoms, 320 k-points, 800 eV cutoff): 32 s on 4 vCPUs (AMD EPYC).", "r²SCAN single point (10 atoms, 320 k-points): 17 s on 4 vCPUs (AMD EPYC).", "Together these used 3.3 vCPU-minutes."]}}